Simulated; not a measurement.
{"formula": "Ba3PuTi2O9", "space_group": "P-3m1", "property": "relaxed structure and formation energy", "method": {"name": "r²SCAN", "program": "dft", "known_error": "On compounds of Pa to Cm in our tests, with or without rVV10, it missed over 50 measured formation enthalpies by 0.07 to 0.08 eV per atom and 147 volumes by 2.2% on average."}, "notes": ["A learned potential took the relaxation's first steps, and DFT finished it. No distortion of lower symmetry was looked for, except any that an order of spins or orbitals brings, so the crystal may be unstable against one.", "The values with spin–orbit coupling rest on a further run, with no atom moved and the spins started along c. All the others leave it out. With Pa to Cm we haven't tested the coupling's effect on the formation energy against measurement, and it can differ much between functionals and between programs.", "The hull is built from a list of measured and predicted phases of these elements, in the same method. Most of those were relaxed by a learned potential and then loosely by DFT, which in a few left the potential's cell as it was.", "In our tests the cohesive energies of 22 transition metals missed by 0.4 eV per atom on average, and a compound carries its elements' errors in proportion.", "In our tests the cohesive energies of Th to Cm missed by up to 1 eV per atom.", "The density takes Pu's mass number as 244.", "A label such as Ba1 counts that element's sites, in the structure's order.", "Our list of phases has no other structure of this formula, so none was compared.", "A partly filled 5f shell has several states in r²SCAN, and a calculation can end in one that is up to 0.1 eV per atom above the lowest, with another gap and another ranking of the magnetic orders.", "The moments on plutonium are the spins alone, without the orbital moment, which opposes the spin and is usually as large or larger. The real moments on plutonium, and their order, may be quite different, or they may vanish.", "Plutonium has no stable isotope, so this crystal is radioactive.", "Its gap is called direct or indirect in the zone of the magnetic cell, which is twice as large as the crystal's primitive cell and folds its bands. r²SCAN puts the filled 5f levels of plutonium too high and the empty ones too low, so the real gap may be much wider than r²SCAN's, as it was by 1.5 to 2 eV in our tests of three dioxides.", "r²SCAN can choose the wrong magnetic order, or give one to a crystal that really has none."], "values": {"formation_energy_eV_per_atom": -3.367, "energy_above_hull_meV_per_atom": 19, "cohesive_energy_eV_per_atom": 6.32, "band_gap_eV": 1.22, "gap_is_direct": false, "least_direct_gap_eV": 1.32, "density_g_per_cm3": 7.06, "volume_Å3_per_atom": 14.06, "magnetic_order": "antiferromagnetic", "kind_of_order_is_decided_in_this_method": true, "net_moment_μB_per_formula_unit": 0.0, "formation_energy_with_spin_orbit_eV_per_atom": -3.381, "band_gap_with_spin_orbit_eV": 1.23, "dimensions_of_bonding": 3, "is_polar": false, "nearest_neighbours_Å": {"Ti–O": 1.96, "Pu–O": 2.2, "Ba–O": 2.84}, "neighbours": {"Ba1": "12 O (6 at 2.89 and 6 at 2.91 Å) [BaO₁₂ cuboctahedron]", "Ba2": "12 O (3 at 2.84, 6 at 2.91 and 3 at 3.07 Å) [BaO₁₂ cuboctahedron]", "Pu": "6 O at 2.20 Å [PuO₆ octahedron]", "Ti": "6 O (3 at 1.96 and 3 at 2.03 Å) [TiO₆ octahedron]", "O1": "2 Ti at 2.03 Å (180° apart) and 4 Ba (2 at 2.84 and 2 at 2.91 Å)", "O2": "1 Ti at 1.96 Å, 1 Pu at 2.20 Å and 4 Ba (1 at 2.89, 2 at 2.91 and 1 at 3.07 Å)"}, "shortest_distances_of_other_pairs_Å": {"Ba–Ti": 3.43, "Ba–Pu": 3.6}, "lowest_mixture_of_other_formulas": [{"formula": "Ba2TiO4", "space_group": "P2_1/c", "share_of_atoms": 0.467, "formation_energy_eV_per_atom": -3.286, "structure_is_from": "the Materials Project"}, {"formula": "BaTiO3", "space_group": "R3m", "share_of_atoms": 0.333, "formation_energy_eV_per_atom": -3.408, "structure_is_from": "the Materials Project"}, {"formula": "PuO2", "space_group": "Fm-3m", "share_of_atoms": 0.2, "formation_energy_eV_per_atom": -3.581, "structure_is_from": "the Materials Project"}], "energy_above_that_mixture_meV_per_atom": 19}, "structure": {"cell": {"a": 5.812, "c": 7.206}, "sites": [["Ba", "1a", 0, 0, 0], ["Ba", "2d", "1/3", "2/3", 0.3178], ["Pu", "1b", 0, 0, 0.5], ["Ti", "2d", "1/3", "2/3", 0.8414], ["O", "3e", 0.5, 0, 0], ["O", "6i", 0.1755, 0.8245, 0.683]], "relaxed_in": "r²SCAN", "before_relaxation": {"source": "a calculated one from the Alexandria database", "space_group": "P-3m1", "cell": {"a": 5.863, "c": 7.23}, "sites": [["Ba", "1a", 0, 0, 0], ["Ba", "2d", "1/3", "2/3", 0.3211], ["Pu", "1b", 0, 0, 0.5], ["Ti", "2d", "1/3", "2/3", 0.8412], ["O", "3e", 0.5, 0, 0], ["O", "6i", 0.1747, 0.8253, 0.6799]]}}, "notes_on_the_results": {"notes": ["Through its 12 O, Ba1 shares faces with 6 Ba, 2 Pu and 6 Ti, and corners with 12 Ba. Through its 12 O, Ba2 shares faces with 6 Ba, 3 Pu and 5 Ti, and corners with 12 Ba. Through its 6 O, Pu shares faces with 8 Ba, and corners with 6 Ti. Through its 6 O, Ti shares faces with 8 Ba, and corners with 3 Pu and 3 Ti (Ti–O–Ti 180°).", "The formation energy is relative to bcc Ba, distorted δ-Pu (not its usual form, antiferromagnetic in r²SCAN, unlike the real metal), ω-Ti (lower in r²SCAN than its usual form) and O₂ molecules."]}, "run_times": {"relaxation_and_ground_state": ["The learned potential PET-OMat, first guess at the structure, which DFT may not use (15 atoms): 6 s on 4 vCPUs (AMD EPYC).", "r²SCAN single point, 5 runs (spin-polarised): from 15 s (15 atoms, 36 k-points, light settings) to 63 s (30 atoms, 18 k-points, light settings) on 4 vCPUs (Intel Xeon), summing to 3.1 min.", "r²SCAN single point, 4 runs (spin-polarised): from 15 s (30 atoms, 24 k-points, light settings) to 93 s (30 atoms, 144 k-points) on 16 vCPUs (Intel Xeon), summing to 2.6 min.", "r²SCAN relaxation (15 atoms, 4×4×4 k-mesh, spin-polarised, 7 steps): 32 s on 16 vCPUs (AMD EPYC).", "r²SCAN single point with band energies, 3 runs (30 atoms, spin-polarised): from 39 s (24 k-points, bands at 13 k-points) to 2.1 min (144 k-points, bands at 61 k-points) on 16 vCPUs (Intel Xeon), summing to 4.5 min.", "r²SCAN+SOC single point with band energies (30 atoms, 24 k-points, bands at 13 k-points): 4.0 min on 16 vCPUs (Intel Xeon).", "Together these used 3.3 vCPU-hours."]}}